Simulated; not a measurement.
{"formula": "La3Ni7Al2", "space_group": "R-3m", "property": "plasma frequency and Fermi velocity", "method": {"name": "r²SCAN", "program": "The DFT code and BoltzTraP2 26.3.1", "known_error": "In our tests on 28 metals, its plasma frequencies missed the measured ones by 13% in the median and were mostly too high, most of all in the magnets Fe and FeSn, at 1.7 and 2.6 times the measured."}, "notes": ["BoltzTraP2 interpolated the bands from 826 irreducible k-points. The sums over the Fermi surface are at 300 K, without spin–orbit coupling. The plasma frequency is Drude's, unscreened. All electrons are taken to have one mean free path λ, which isn't calculated. Correlations that make electrons heavier are left out."], "values": {"plasma_frequency_eV": 2.79, "rms_fermi_velocity_1e5_m_per_s": 2.95, "resistivity_times_mean_free_path_1e-16_ohm_m2": 20.1, "lowest_plasma_frequency_eV": 2.42, "highest_plasma_frequency_eV": 3.42, "resistivity_times_mean_free_path_along_best_axis_1e-16_ohm_m2": 13.1, "resistivity_times_mean_free_path_along_worst_axis_1e-16_ohm_m2": 27.4}, "structure": {"cell": {"a": 5.259, "c": 24.019}, "sites": [["La", "3a", 0, 0, 0], ["La", "6c", 0, 0, 0.143], ["Ni", "3b", 0, 0, 0.5], ["Ni", "18h", 0.1591, 0.8409, 0.4135], ["Al", "6c", 0, 0, 0.3295]], "relaxed_in": "r²SCAN", "starting_structure": "a calculated one from the Alexandria database"}, "ground_state": {"method": "r²SCAN", "program": "dft", "energy_above_hull_meV_per_atom": 35, "magnetic_order": "none"}, "notes_on_the_results": {"notes": ["The plasma frequency is 2.42 eV in the ab plane and 3.42 along c, with a root mean square of 2.79. On their own k-mesh, these sums have 0.55 states per eV and atom at the Fermi level.", "The resistivity times λ is 27.4 × 10⁻¹⁶ Ω m² in the ab plane and 13.1 along c, with a harmonic mean of 20.1."]}, "run_times": {"this_property": ["r²SCAN single point with band energies (12 atoms, 256 k-points, bands at 48 k-points): 16 s on 4 vCPUs (AMD EPYC).", "r²SCAN single point with band energies, 6 runs (12 atoms, 256 k-points): from 11 s (bands at 290 k-points) to 48 s (bands at 826 k-points) on 16 vCPUs, summing to 2.1 min.", "BoltzTraP2, band interpolation and Boltzmann transport, 4 runs (12 atoms, 10 bands): from 3 s (48 irreducible k-points) to 6 s (826 irreducible k-points) on 4 vCPUs (Intel Xeon), summing to 15 s.", "Together these used 35 vCPU-minutes."]}}